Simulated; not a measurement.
{"formula": "Sr2ZrGeO6", "space_group": "Fm-3m", "property": "large polarons", "method": {"name": "r²SCAN, by Fröhlich's model and Feynman's solution of it, from the band masses, the Born charges and the vibrations at Γ", "program": "dft", "known_error": "In our tests on six simple semiconductors and halides, the electrons' coupling lay within 20% of the value that follows from measurements in five (listed by Devreese, arXiv:cond-mat/0004497) and was half of it in CuCl (whose measured phonon we took from memory), and holes, edges of d or f bands and compounds of Pb, Bi or Po weren't tested."}, "notes": ["Masses are in electron masses, at the polar phonons' energy from each band edge, and α is the Fröhlich coupling. The model leaves out short-range forces, which can trap a carrier whatever its α.", "The remaining notes are on the crystal's structure and ground state.", "The gap in r²SCAN is typically 20 to 30% too narrow, by our tests."], "caution": "Some of these results are doubtful; see the notes after them.", "structure": {"cell": {"a": 7.925}, "sites": [["Sr", "8c", 0.25, 0.25, 0.25], ["Zr", "4a", 0, 0, 0], ["Ge", "4b", 0.5, 0.5, 0.5], ["O", "24e", 0.2611, 0, 0]], "relaxed_in": "r²SCAN", "starting_structure": "a calculated one from the Materials Project"}, "values": {"electron_frohlich_coupling": null, "electron_polaron_binding_meV": null, "electron_polaron_mass_m_e": null, "hole_frohlich_coupling": null, "hole_polaron_binding_meV": null, "hole_polaron_mass_m_e": null, "mean_longitudinal_polar_phonon_meV": null}, "ground_state": {"method": "r²SCAN", "program": "dft", "energy_above_hull_meV_per_atom": 5, "magnetic_order": "none"}, "notes_on_the_results": {"notes": ["A vibration at Γ is imaginary, at 87i cm⁻¹, so the crystal would distort. That vibration's kinetic energy is 100% O.", "ε∞ is 4.09. What follows is for the undistorted crystal, and leaves out any vibration that stays imaginary with the long wave's own field. By the others, 1/ε∞ − 1/ε₀, as a mean over directions, is 0.209. The longitudinal polar modes that screen most lie between 42 and 95 meV. Of all this, only ε∞ counts as a value.", "Electrons, at Γ: the conductivity mass is 1.1, and α uses ⟨√m⟩² = 1.1, over 3 bands. Summed over the polar modes, α is 3.19, and with a mean phonon of 69 meV the length √(ħ/2mω) is 7.0 Å. The polaron is bound by 232 meV, and its mass is 2.3. The bands' mixing, which is left out, would make the polaron heavier. By direction and band, the masses run from about 0.78 to 2.5 or more, so one mass stands for them only roughly. None of these numbers for the electrons counts as a value, since the crystal would distort.", "Holes, at Γ: the conductivity mass is 1.8, and α uses ⟨√m⟩² = 1.7, over 3 bands. Summed over the polar modes, α is 3.91, and with a mean phonon of 69 meV the length √(ħ/2mω) is 5.7 Å. The polaron is bound by 287 meV, and its mass is 4.7. The bands' mixing, which is left out, would make the polaron heavier. By direction and band, the masses run from about 0.84 to 11 or more, so one mass stands for them only roughly. So heavy a carrier, with so short a length, may really be a small polaron, which this model doesn't describe. None of these numbers for the holes counts as a value, since the crystal would distort."]}, "run_times": {"this_property": ["r²SCAN DFPT Γ-point phonons, permittivity and Born charges with their ground state (10 atoms, 4×4×4 k-mesh, further k-points of its own for the field's response): 18 s on 4 vCPUs (AMD EPYC).", "r²SCAN single point with band energies (10 atoms, 4×4×4 k-mesh, bands at 49 k-points): 10 s on 4 vCPUs (AMD EPYC).", "Together these used 1.9 vCPU-minutes."]}}